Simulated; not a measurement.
{"formula": "Co3GaSn5", "space_group": "C2/m", "property": "Mössbauer parameters", "of": {"nucleus": "119Sn"}, "method": {"name": "r²SCAN", "program": "dft", "known_error": "In our tests its isomer shifts missed 27 measured ones by 0.12 mm/s on average, and its splittings were typically a quarter off, and too large for tin(II)."}, "notes": ["The parameters are for atoms at rest. Velocities are for the γ ray of 23.87 keV. The splitting has the sign of eQVzz, for the excited level's tabulated quadrupole moment Q of −132 mb (Stone, IAEA, INDC(NDS)-0833, 2021). A site's number counts its element's sites in the structure's order.", "The hyperfine field rests on the calculated magnetic order, leaves out its orbital and dipolar parts, and isn't given as a value. At Sb in Pd₂MnSb it was 15% too large (Phys. Rev. C 13, OSTI 7362589).", "The isomer shift is against CaSnO₃ or SnO₂, from the density at the nucleus by a straight line that is fitted to the measured shifts of 27 sites. How well it ranks similar crystals hasn't been tested.", "Spin–orbit coupling is left out, which can move the gradients at and beside Sn. In our tests it moved some heavy elements' by next to nothing, and Bi's in Bi₂Se₃ by over half.", "The gradients are those of the magnetic state, whose order, uneven filling of the orbitals or slight distortion can give a site a gradient or an asymmetry that the structure's symmetry forbids.", "Where the asymmetry is near 1, the signs and Vzz's axis say little.", "The remaining notes are on the crystal's structure and ground state.", "r²SCAN puts the magnetic metals Cr, Fe and Co too low in energy beside many of their compounds, so one that has been made can seem unstable, most of all where that element is among its competing phases. r²SCAN puts grey tin, the reference for Sn, about 0.1 eV per atom too far below white tin, the metal (against the real difference in Mehl et al., arXiv:2010.07168). So a metal's formation energy can be about 0.1 eV too high for each Sn atom, as our fit to measured intermetallics also finds, with a wide scatter. That changes its energy above the hull only where elemental Sn is a competing phase.", "r²SCAN can give a metal moments that are too large, or that the real one lacks, and can choose the wrong order."], "structure": {"cell": {"a": 10.838, "b": 8.725, "c": 9.193, "beta": 121.56}, "sites": [["Co", "2a", 0, 0, 0], ["Co", "2c", 0, 0, 0.5], ["Co", "4i", 0.304, 0, 0.3096], ["Co", "4i", 0.3381, 0, 0.8272], ["Ga", "4i", 0.0849, 0, 0.3057], ["Sn", "4g", 0, 0.281, 0], ["Sn", "4i", 0.2316, 0, 0.0077], ["Sn", "4i", 0.437, 0, 0.6321], ["Sn", "8j", 0.1706, 0.2182, 0.6568]], "relaxed_in": "r²SCAN", "starting_structure": "a calculated one from the Alexandria database"}, "values": {"sites": {"Sn1": {"isomer_shift_mm_per_s": 2.28, "quadrupole_splitting_mm_per_s": 3.18, "Vzz_1e21_V_per_m2": -34.8, "asymmetry": 0.81, "Vzz_axis": "along b (towards a neighbouring Co)", "contact_hyperfine_field_T": null}, "Sn2": {"isomer_shift_mm_per_s": 2.22, "quadrupole_splitting_mm_per_s": 3.29, "Vzz_1e21_V_per_m2": -35.1, "asymmetry": 0.92, "Vzz_axis": "towards a neighbouring Co", "contact_hyperfine_field_T": null}, "Sn3": {"isomer_shift_mm_per_s": 2.2, "quadrupole_splitting_mm_per_s": -2.85, "Vzz_1e21_V_per_m2": 33.0, "asymmetry": 0.5, "Vzz_axis": "along b", "contact_hyperfine_field_T": null}, "Sn4": {"isomer_shift_mm_per_s": 2.21, "quadrupole_splitting_mm_per_s": 3.09, "Vzz_1e21_V_per_m2": -32.8, "asymmetry": 0.94, "Vzz_axis": "towards a neighbouring Co", "contact_hyperfine_field_T": null}}, "mean_isomer_shift_mm_per_s": 2.22}, "ground_state": {"method": "r²SCAN", "program": "dft", "energy_above_hull_meV_per_atom": 123, "magnetic_order": "ferromagnetic"}, "notes_on_the_results": {"notes": ["At Sn1 the calculation gives a contact hyperfine field of +4.6 T, counted as positive along the crystal's net spin moment.", "At Sn2 the calculation gives a contact hyperfine field of −2.2 T, counted as positive along the crystal's net spin moment.", "At Sn3 the calculation gives a contact hyperfine field of −2.3 T, counted as positive along the crystal's net spin moment.", "At Sn4 the calculation gives a contact hyperfine field of +2.0 T, counted as positive along the crystal's net spin moment.", "By Löwdin's projections, Sn1's valence shell holds 1.55 s and 2.50 p electrons, of which the p orbital along the axis of Vzz holds 1.04 electrons, and the two across it 0.73 each on average; Sn2's valence shell holds 1.54 s and 2.54 p electrons, of which the p orbital along the axis of Vzz holds 1.05 electrons, and the two across it 0.74 each on average; Sn3's valence shell holds 1.55 s and 2.51 p electrons, of which the p orbital along the axis of Vzz holds 0.65 electrons, and the two across it 0.93 each on average. These counts move charge from anions to cations, so they compare only between sites with like neighbours, and to about 0.03 electron. In our tests such counts followed large changes of a gradient, but not always those of about 10%. In a few test crystals an s electron was worth about +3.6 mm/s of shift, and a p electron −0.4."]}, "run_times": {"this_property": ["r²SCAN single point with electric field gradients, 2 runs (18 atoms, spin-polarised): 2.0 min (245 k-points) and 4.5 min (512 k-points) on 16 vCPUs (AMD EPYC).", "r²SCAN single point (18 atoms, 300 k-points, spin-polarised): 3.0 min on 16 vCPUs (AMD EPYC).", "Together these used 2.5 vCPU-hours."]}}